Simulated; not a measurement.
{"formula": "Cu2RuO5", "space_group": "P4mm", "property": "Mössbauer parameters", "of": {"nucleus": "99Ru"}, "method": {"name": "r²SCAN+rVV10", "program": "dft", "known_error": "In our tests its isomer shifts missed 11 measured ones by 0.06 mm/s on average, of a range of 1.9."}, "notes": ["The parameters are for atoms at rest. Velocities are for the γ ray of 89.4 keV. The coupling is eQVzz, for the excited level's tabulated quadrupole moment Q of +231 mb (Stone, IAEA, INDC(NDS)-0833, 2021).", "The hyperfine field rests on the calculated magnetic order, leaves out its orbital and dipolar parts, which can be as large, and isn't given as a value. In our tests on two oxides, with parallel spins, it was 0.9 and 2.9 times the measured one.", "The isomer shift is against Ru metal, from the density at the nucleus by a straight line that is fitted to the measured shifts of 11 sites. Four of those are complex ions, which we calculated in salts of our own choice. We haven't compared this nucleus's calculated couplings with measured ones.", "The gradients are those of the magnetic state, whose order, uneven filling of the orbitals or slight distortion can give a site a gradient or an asymmetry that the structure's symmetry forbids.", "The remaining notes are on the crystal's structure and ground state.", "r²SCAN binds monovalent Cu in oxides too weakly against divalent Cu and the metal, by about 0.1 eV for each Cu atom in our test against measurement. So it makes Cu₂O unstable against CuO and Cu, though the real one is stable.", "Without a U, the gap in r²SCAN+rVV10 of a compound with moments on an open d shell can be several times too narrow.", "r²SCAN+rVV10 can choose the wrong magnetic order, or give one to a crystal that really has none."], "values": {"sites": {"Ru": {"isomer_shift_mm_per_s": 0.36, "quadrupole_coupling_mm_per_s": 2.95, "Vzz_1e21_V_per_m2": 38.0, "asymmetry": 0, "Vzz_axis": "along c (towards a neighbouring O)", "contact_hyperfine_field_T": null}}}, "structure": {"cell": {"a": 5.375, "c": 4.867}, "sites": [["Cu", "2c", 0.5, 0, 0], ["Ru", "1a", 0, 0, 0.1896], ["O", "1a", 0, 0, 0.5296], ["O", "4d", 0.2285, 0.2285, 0.0364]], "relaxed_in": "r²SCAN+rVV10", "starting_structure": "a calculated one from the Alexandria database"}, "ground_state": {"method": "r²SCAN+rVV10", "program": "dft", "energy_above_hull_meV_per_atom": 179, "magnetic_order": "antiferromagnetic"}, "notes_on_the_results": {"notes": ["At Ru the calculation gives a contact hyperfine field of zero.", "By Löwdin's projections, Ru's d orbitals hold 6.06 electrons, and dxy + dx²−y² − (dxz + dyz)/2 − dz² is +0.83, with z along the axis of Vzz. These counts move charge from anions to cations, so they compare only between sites with like neighbours, and to about 0.03 electron. A positive imbalance makes Vzz more positive, but uneven p orbitals, which aren't counted, often outweigh it.", "The remaining notes are on the crystal's structure and ground state.", "The crystal's relaxation began in space group Cm with 8 atoms in the primitive cell, and ended within 0.03 Å of the higher symmetry of space group P4mm."]}, "run_times": {"this_property": ["r²SCAN+rVV10 single point with electric field gradients (8 atoms, 250 k-points, spin-polarised): 45 s on 16 vCPUs (AMD EPYC).", "r²SCAN+rVV10 single point (8 atoms, 250 k-points, spin-polarised): 40 s on 16 vCPUs (AMD EPYC).", "Together these used 23 vCPU-minutes."]}}